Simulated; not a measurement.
{"formula": "NaNi4(CO3)3(OH)3·3H2O", "space_group": "P6_3", "property": "band gap", "method": {"name": "HSE06, without phonons or spin–orbit coupling", "program": "dft", "known_error": "In our tests on 44 magnetic insulators of 3d metals, HSE06 missed the measured gap, mostly an edge of absorption, by 0.7 eV on average, and was usually too wide."}, "notes": ["HSE06's band edges were sought on its k-mesh, at points where the ground state's bands lie at or near their edges, and where its own levels pointed to a narrower gap. So a place that symmetry doesn't fix is usually taken from those bands, and is only rough.", "Excitations within a partly filled d shell can absorb light far below this gap.", "Coordinates of k are in the reciprocal axes of the conventional cell.", "The remaining notes are on the crystal's structure and ground state.", "r²SCAN+U+rVV10 can choose the wrong magnetic order, or give one to a crystal that really has none."], "structure": {"cell": {"a": 10.271, "c": 6.052}, "sites": [["Na", "2a", 0, 0, -0.0029], ["Ni", "2b", "1/3", "2/3", 0.2364], ["Ni", "6c", 0.0024, 0.4878, 0.1247], ["H", "6c", 0.0283, 0.2396, 0.2193], ["H", "6c", 0.083, 0.8048, 0.2434], ["H", "6c", 0.1628, 0.4437, 0.4415], ["C", "6c", 0.2175, 0.7816, 0.8669], ["O", "6c", 0.086, 0.4217, 0.8662], ["O", "6c", 0.0923, 0.1965, 0.2492], ["O", "6c", 0.139, 0.5187, 0.3892], ["O", "6c", 0.1369, 0.7343, 0.6934], ["O", "6c", 0.1823, 0.702, 0.0453]], "relaxed_in": "r²SCAN+U+rVV10 (U = 2.4 eV on Ni)", "starting_structure": "a measured one from the Crystallography Open Database"}, "values": {"band_gap_eV": 5.39, "gap_type": "direct", "valence_top_at": "near k = (0.33, 0.33, 0.13)", "conduction_bottom_at": "near k = (0.33, 0.33, 0.13)", "least_direct_gap_eV": 5.39, "sizes_of_the_largest_moments_within_atomic_spheres_μB": {"Ni": 1.72}}, "ground_state": {"method": "r²SCAN+U+rVV10", "program": "dft", "energy_above_hull_meV_per_atom": 6, "band_gap_eV": 4.11, "magnetic_order": "antiferromagnetic"}, "notes_on_the_results": {"notes": ["The conduction bands are as low at M, to within 0.01 eV."]}, "run_times": {"this_property": ["HSE06 single point with band energies (64 atoms, 12 k-points, bands at 4 k-points, spin-polarised): 2.2 min on 32 vCPUs (AMD EPYC)."]}}